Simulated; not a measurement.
{"formula": "C20H20CdN2O8", "space_group": "P-1", "property": "spin–orbit splittings at the band edges", "method": {"name": "r²SCAN with spin–orbit coupling", "program": "dft", "known_error": "In our tests on 11 semiconductors with no atom heavier than tellurium, r²SCAN's split-off energies were typically 5% under the measured ones (in Carrier and Wei, arXiv:cond-mat/0403409), while its gaps are usually too narrow, and its spin splittings have had only one test against measurement (Sakano et al., arXiv:1205.3005)."}, "notes": ["The bands, and so the gap, were made self-consistent with spin–orbit coupling, with no atom moved.", "The crystal has an inversion, which with time reversal keeps every level twofold, so no band's spins are split.", "Coordinates of k are in the reciprocal axes of the conventional cell.", "The remaining notes are on the crystal's structure and ground state.", "The gap in r²SCAN+rVV10 is typically 20 to 30% too narrow, by our tests."], "structure": {"cell": {"a": 5.702, "b": 8.022, "c": 10.89, "alpha": 105.05, "beta": 97.14, "gamma": 99.75}, "sites": [["N", "2i", 0.0028, 0.1993, 0.1983], ["H", "2i", 0.1316, 0.7714, 0.3889], ["H", "2i", 0.1294, 0.9894, 0.595], ["H", "2i", 0.2377, 0.5568, 0.2591], ["H", "2i", 0.264, 0.2579, 0.9419], ["H", "2i", 0.3082, 0.7284, 0.8701], ["H", "2i", 0.3203, 0.5154, 0.6666], ["H", "2i", 0.3143, 0.146, 0.2838], ["H", "2i", 0.3287, 0.3523, 0.4967], ["H", "2i", 0.389, 0.54, 0.1252], ["H", "2i", 0.4719, 0.1478, 0.9332], ["Cd", "1a", 0, 0, 0], ["C", "2i", 0.0013, 0.4377, 0.437], ["C", "2i", 0.1411, 0.7137, 0.1351], ["C", "2i", 0.1704, 0.7075, 0.7864], ["C", "2i", 0.1771, 0.5884, 0.6701], ["C", "2i", 0.1772, 0.2242, 0.2997], ["C", "2i", 0.1833, 0.3409, 0.4191], ["C", "2i", 0.2947, 0.8694, 0.4369], ["C", "2i", 0.2917, 0.9928, 0.5527], ["C", "2i", 0.3254, 0.6315, 0.2006], ["C", "2i", 0.4943, 0.1244, 0.6162], ["O", "2i", 0.0745, 0.3637, 0.8873], ["O", "2i", 0.2274, 0.8539, 0.1075], ["O", "2i", 0.3502, 0.1838, 0.9848], ["O", "2i", 0.4652, 0.2434, 0.7254]], "relaxed_in": "r²SCAN+rVV10", "starting_structure": "a measured one from the Crystallography Open Database"}, "values": {"r²SCAN_gap_without_the_coupling_eV": 1.8, "r²SCAN_gap_with_the_coupling_eV": 1.8, "valence_top_at": "zone-boundary point k = (0.5, −0.5, 0)", "conduction_bottom_at": "near k = (0.5, −0.25, 0.25)", "valence_spin_splitting_meV": 0, "valence_spin_splitting_coefficient_α_eV_Å": 0, "conduction_spin_splitting_meV": 0, "conduction_spin_splitting_coefficient_α_eV_Å": 0}, "ground_state": {"method": "r²SCAN+rVV10", "program": "dft", "energy_above_hull_meV_per_atom": 189, "magnetic_order": "none"}, "notes_on_the_results": {"notes": ["Without the coupling, neither edge is a threefold level that lies clear of the other bands, so no split-off energy is given.", "The remaining notes are on the crystal's structure and ground state.", "Its volume ends 5% smaller than in the measured structure from which it began. The calculation leaves out thermal and zero-point expansion."]}, "run_times": {"this_property": ["r²SCAN single point, 2 runs (51 atoms): 10 s (24 k-points) and 18 s (84 k-points) on 16 vCPUs (AMD EPYC).", "r²SCAN single point with band energies, 2 runs (51 atoms, 24 k-points): 18 s (bands at 67 k-points) and 35 s (bands at 115 k-points) on 16 vCPUs (AMD EPYC).", "r²SCAN+SOC single point with band energies (51 atoms, 24 k-points, with a search for the band edges over many further k-points): 34 s on 16 vCPUs (AMD EPYC).", "Together these used 31 vCPU-minutes."]}}